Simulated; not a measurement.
{"title": "The resistivity that dilute V adds to W", "method": "Plane-wave PAW DFT in our DFT code, at 570 eV with a Fermi–Dirac smearing of 0.1 eV. In a small cell of 64 sites, r²SCAN relaxed each defect from one or more shaken starts with no symmetry, and the lowest end was searched for lower electronic and magnetic states in each functional but LAK, which is run without spin, and only where r²SCAN finds no moment. A moment that gains under 0.01 eV is dropped. That form, and up to two within 0.2 eV of it, were then relaxed with their symmetry held in a large cell of 216 sites at the crystal's own lattice, which chose between them. The resistivity is that of a lone defect in the infinite metal, to all orders in the large cell's self-consistent potential (on 4×4×4 k-points), and is averaged over its equivalent sites and orientations. One at.% is one defect for each 100 of the crystal's atoms. PBEsol, RPBE and LAK take the same structure, scaled to their own volume of the crystal. It's the cold, dilute limit, with no phonons, clusters or Kondo effect, and with no spin–orbit coupling unless that is named.", "our tests": "In our r²SCAN tests on about ten symmetric defects in six good metals, a denser mesh or a smearing of 0.04 eV changed the resistivity by at most 2%, and a cell of half the size by at most 4% (or 5% for one very weak scatterer). On 28 impurities' places, about twice as many fresh starts of the same kinds found nothing lower by more than about 0.01 eV, but other kinds of start often did. The functionals' spread is no bound on the error. Where H, B, C, N, O, F, P, S, Cl or Ar stands for a host atom, it was also searched from farther off that site. That found a lower form or pair at about one site in five, as their records say. Other guests had that search only in a few roomy hosts. About 600 of the searched sites also had a wider search in VASP, which led to a still lower form or pair at about 4% of them, so some of the rest probably have one too.", "lab check": "This method passed its lab check on elemental metals. The main method differed from the measured residual resistivities of 67 solutes and vacancies, in 12 elemental metals, by 30% on average, where our limit for passing is 35%. The 6 vacancies were off by a factor of 1.6 on average (5 too high), and the 12 solutes in cobalt by a factor of 1.6 on average (11 too low). The worst was a magnetic solute, too low by a factor of 4.9 in r²SCAN, but within a quarter in three other functionals. The main method differed from 6 less certain values, among them Ru's only two, by a factor of 2.3 on average. We found no measurement for Rh, Ir or a compound.", "host": {"formula": "W", "structure": "bcc", "space group": "Im-3m (229)", "a, b and c in r²SCAN, Å": [3.169, 3.169, 3.169]}, "defects": [{"defect": "V on the W site", "the added resistivity in the dilute limit, in µΩ·cm per at.%, as a mean over directions": {"r²SCAN": 0.164, "PBEsol": 0.162, "RPBE": 0.159, "LAK": 0.207}, "the methods' range, as % of their mean": 28, "that resistivity from the small cell, in r²SCAN": {"relaxed": 0.165, "with the host's atoms left on their sites": 0.159, "relaxed, with spin–orbit coupling": 0.257}, "the relaxed defect, in r²SCAN": {"nearest atoms' distances from it, Å (and those of their sites in the perfect crystal)": ["8 W at 2.73 (2.74)", "6 W at 3.16 (3.17)"], "largest move of a host atom, Å": 0.02, "swelling of the crystal at a fixed number of sites, Å³, from the stress": -2.7, "Bader charge, e": 0.87}, "search": {"starts": 1}, "doubts": ["Some of these results are doubtful; see the notes after them."], "notes_on_the_results": {"doubts": ["Spin–orbit coupling, which these values lack, raises the small cell's by 56%."]}}], "series": ["The resistivity of V in place of an atom in conductors for wiring", "The resistivity of foreign atoms on the W site of W"], "structures, in r²SCAN": {"crystal": {"primitive vectors, Å": [[-1.5845, 1.5845, 1.5845], [1.5845, -1.5845, 1.5845], [1.5845, 1.5845, -1.5845]], "atoms, Å": ["W 0 0 0"], "supercell, in primitive vectors": [[6, 0, 0], [0, 6, 0], [0, 0, 6]]}, "V on the W site": {"place in the crystal, Å": [0.0, 0.0, 0.0], "nearest atoms, from there": ["V 0 0 0", "W 1.574 1.574 -1.574", "W -1.574 -1.574 1.574", "W 1.574 -1.574 1.574", "W -1.574 1.574 -1.574", "W -1.574 1.574 1.574", "W 1.574 1.574 1.574", "W 1.574 -1.574 -1.574", "W -1.574 -1.574 -1.574", "W 3.158 0 0", "W -3.158 0 0", "W 0 3.158 0", "W 0 0 3.158", "W 0 -3.158 0", "W 0 0 -3.158", "W 0 -3.166 3.166", "W 0 3.166 -3.166", "W -3.166 0 3.166", "W 3.166 3.166 0", "W 3.166 0 3.166", "W -3.166 3.166 0", "W 0 3.166 3.166", "W 0 -3.166 -3.166", "W 3.166 0 -3.166", "W 3.166 -3.166 0", "W -3.166 0 -3.166", "W -3.166 -3.166 0"]}}, "run_times": ["r²SCAN relaxation of the perfect crystal in our DFT code (1 atoms): 5 s on 8 vCPUs (AMD EPYC).", "r²SCAN relaxations from several starts, without symmetry, in our DFT code (64 atoms): 1,923 s on 16 vCPUs (Intel Xeon).", "r²SCAN search for lower electronic states in our DFT code (64 atoms): 864 s on 16 vCPUs (Intel Xeon 6975P-C).", "PBEsol stresses of the perfect crystal, for its volume, in our DFT code (1 atoms): 7 s on 8 vCPUs (AMD EPYC).", "PBEsol search for lower electronic states in our DFT code (64 atoms): 226 s on 16 vCPUs (Intel Xeon 6975P-C).", "RPBE stresses of the perfect crystal, for its volume, in our DFT code (1 atoms): 7 s on 8 vCPUs (AMD EPYC).", "RPBE search for lower electronic states in our DFT code (64 atoms): 215 s on 16 vCPUs (Intel Xeon).", "r²SCAN relaxation in our DFT code (216 atoms): 328 s on 16 vCPUs (AMD EPYC 9755).", "r²SCAN residual resistivity in our DFT code, 3 runs (64 to 216 atoms): 39 to 388 s each on 16 vCPUs (AMD EPYC, Intel Xeon).", "PBEsol residual resistivity in our DFT code (216 atoms): 342 s on 16 vCPUs (AMD EPYC).", "RPBE residual resistivity in our DFT code (216 atoms): 839 s on 16 vCPUs (Intel Xeon).", "LAK stresses of the perfect crystal, for its volume, in our DFT code (1 atoms): 7 s on 8 vCPUs (AMD EPYC).", "LAK residual resistivity in our DFT code (216 atoms): 595 s on 16 vCPUs (Intel Xeon 6975P-C).", "r²SCAN+SOC residual resistivity in our DFT code (64 atoms): 614 s on 16 vCPUs (Intel Xeon).", "r²SCAN single point on the perfect supercell in our DFT code, 2 runs (64 to 216 atoms): 17 to 57 s each on 16 vCPUs (AMD EPYC).", "PBEsol single point on the perfect supercell in our DFT code (216 atoms): 54 s on 16 vCPUs (AMD EPYC).", "RPBE single point on the perfect supercell in our DFT code (216 atoms): 72 s on 16 vCPUs (AMD EPYC).", "r²SCAN stresses of the perfect crystal, for its volume, in our DFT code (1 atoms): 6 s on 8 vCPUs (AMD EPYC)."]}